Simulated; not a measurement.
{"formula": "BaMgRhSi", "space_group": "P4/nmm", "property": "plasma frequency and Fermi velocity", "method": {"name": "r²SCAN", "program": "The DFT code and BoltzTraP2 26.3.1", "known_error": "In our tests on 28 metals, its plasma frequencies missed the measured ones by 13% in the median and were mostly too high, most of all in the magnets Fe and FeSn, at 1.7 and 2.6 times the measured."}, "notes": ["BoltzTraP2 interpolated the bands from 234 irreducible k-points. The sums over the Fermi surface are at 300 K, without spin–orbit coupling. The plasma frequency is Drude's, unscreened. All electrons are taken to have one mean free path λ, which isn't calculated. Correlations that make electrons heavier are left out."], "values": {"plasma_frequency_eV": 3.75, "rms_fermi_velocity_1e5_m_per_s": 6.64, "resistivity_times_mean_free_path_1e-16_ohm_m2": 26.4, "lowest_plasma_frequency_eV": 1.27, "highest_plasma_frequency_eV": 4.51, "resistivity_times_mean_free_path_along_best_axis_1e-16_ohm_m2": 18.8, "resistivity_times_mean_free_path_along_worst_axis_1e-16_ohm_m2": 144}, "structure": {"origin_choice": 2, "cell": {"a": 4.113, "c": 12.957}, "sites": [["Ba", "2c", 0.25, 0.25, 0.272], ["Mg", "2a", 0.75, 0.25, 0], ["Rh", "2b", 0.75, 0.25, 0.5], ["Si", "2c", 0.25, 0.25, 0.5911]], "relaxed_in": "r²SCAN", "starting_structure": "a calculated one from the Alexandria database"}, "ground_state": {"method": "r²SCAN", "program": "dft", "energy_above_hull_meV_per_atom": 93, "magnetic_order": "none"}, "notes_on_the_results": {"notes": ["The plasma frequency is 4.51 eV in the ab plane and 1.27 along c, with a root mean square of 3.75. On their own k-mesh, these sums have 0.34 states per eV and atom at the Fermi level.", "The resistivity times λ is 18.8 × 10⁻¹⁶ Ω m² in the ab plane and 144 along c, with a harmonic mean of 26.4."]}, "run_times": {"this_property": ["r²SCAN single point with band energies, 2 runs (8 atoms, 196 k-points): 29 s (bands at 45 k-points) and 34 s (bands at 110 k-points) on 4 vCPUs (Intel Xeon).", "r²SCAN single point with band energies, 3 runs (8 atoms, 196 k-points): from 8 s (bands at 320 k-points) to 10 s (bands at 234 k-points) on 16 vCPUs (AMD EPYC), summing to 26 s.", "BoltzTraP2, band interpolation and Boltzmann transport, 3 runs (8 atoms, 6 bands): from 6 s (234 irreducible k-points) to 9 s (110 irreducible k-points) on 4 vCPUs (Intel Xeon), summing to 22 s.", "Together these used 13 vCPU-minutes."]}}